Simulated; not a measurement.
{"formula": "SrSe", "space_group": "Fm-3m", "property": "relaxed structure and ground state", "method": {"name": "rev-vdW-DF2", "program": "VASP 6.6.1", "in_general": "The crystal is relaxed with density functional theory in VASP, a plane-wave PAW code, using rev-vdW-DF2, a nonlocal van der Waals functional, with spin. DFT starts from a learned potential's guess (PET-MAD or PET-OMat) where that lies near the starting structure, and from the starting structure too where the guess goes far. A few collinear magnetic orders are tried wherever a moment survives, and the relaxation keeps the starting symmetry unless such an order lowers it. All this is at 0 K, for perfectly ordered crystals, without zero-point energy, spin–orbit coupling or a Hubbard U. VASP gives the energies, forces and stresses, and our own optimiser moves the atoms and the cell, with the stress corrected for the finite cutoff."}, "values": {"volume_Å3_per_atom": 30.43, "density_g_per_cm3": 4.55, "formation_energy_eV_per_atom": -2.141, "band_gap_eV": 2.15, "least_direct_gap_eV": 2.72, "magnetic_order": "none"}, "structure": {"cell": {"a": 6.244}, "sites": [["Sr", "4a", 0, 0, 0], ["Se", "4b", 0.5, 0.5, 0.5]], "relaxed_in": "rev-vdW-DF2", "starting_structure": "a measured one from the Crystallography Open Database", "before_relaxation": {"space_group": "Fm-3m", "cell": {"a": 6.23}, "sites": [["Sr", "4a", 0, 0, 0], ["Se", "4b", 0.5, 0.5, 0.5]]}}, "measured": ["Measured at an unlisted temperature: a = 6.230 Å (Wyckoff, Crystal Structures, volume 1, 1963; COD 9008729). The relaxed volume is 0.7% larger."], "notes_on_the_results": {"notes": ["Relaxed SrSe: space group Fm-3m, 2 atoms in the primitive cell, 30.43 Å³ per atom, 4.55 g/cm³", "Neighbours: Sr has 6 Se at 3.12 Å [SrSe₆ octahedron]. Se has 6 Sr at 3.12 Å.", "Formation energy: −2.141 eV per atom, from fcc Sr (space group Fm-3m) and trigonal Se (space group P3_121).", "Magnetism: no moments survive from a start with parallel spins.", "Band gap (rev-vdW-DF2): 2.15 eV, indirect, from Γ to X. The least direct gap is 2.72 eV, at X."]}, "run_times": {"this_calculation": ["VASP, rev-vdW-DF2 single point, 2 runs (2 atoms): 15 s (4×4×4 k-mesh, spin-polarised, light settings) and 20 s (7×7×7 k-mesh) on 16 vCPUs (AMD EPYC).", "The learned potential PET-OMat, finite-difference Hessian to precondition DFT's relaxation (2 atoms): 9 s on 4 vCPUs (AMD EPYC).", "VASP, rev-vdW-DF2 relaxation (2 atoms, 4×4×4 k-mesh, 3 steps): 29 s on 16 vCPUs (AMD EPYC).", "VASP, rev-vdW-DF2 single point with band energies (2 atoms, 5×5×5 k-mesh, bands at 52 k-points): 25 s on 16 vCPUs (Intel Xeon).", "Together these used 24 vCPU-minutes."]}}